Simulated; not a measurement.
{"material": "amorphous P₀.₆Hf₀.₄O₁.₉₇N₀.₂₂ on 4H-SiC", "family": "amorphous insulators on GaN and silicon carbide", "design": {"channel": "4H-SiC", "host": "P", "guest": "Hf", "share": 0.4, "nitrogen": 0.1}, "what": "one cell of amorphous P₀.₆Hf₀.₄O₁.₉₇N₀.₂₂", "formula": "Hf14N7O70P21", "method": "Quenched from the melt with the learned potential PET-MAD, which also gave the vibrations, and relaxed with its cell in r²SCAN (our DFT code). The gap with vibrations is from one snapshot, so its difference from the gap at rest is noisy. A gap is at Γ. It passes over one filled level for every 20 anions, and up to as many empty ones that are spread over fewer than ten atoms. The optical permittivity is from r²SCAN in VASP.", "check_against_measurements": {"summary": "Barriers for holes were compared with 18 photoemission values from three groups, mostly of simple oxides on GaN. A change of insulator within one group's values was 0.63 eV off, against 1.03 eV for predicting no change, but among the metal oxides alone it was hardly better than predicting no change. Barriers for electrons failed the same check (1.6 eV off, no better than no change), and oxynitrides, the interface's own dipole and the other properties are unchecked.", "properties": {"barrier for holes": {"bar": "missed, with an error in a change of 0.63 eV, where 0.5 was allowed and predicting no change gives 1.03", "least_change_taken_as_resolved": "0.65 eV"}}, "failed": {"barrier for electrons": "an error in a change of 1.63 eV, against a bar of 0.50 and 1.60 for predicting no change"}}, "known_limit": "Against 12 measured cases on GaN and SiC, ten of this method's conduction edges were within about 0.8 eV, as often high as low. MgO's was about 3 eV too low, and that of an oxide of Al and Ti 1.5 eV too high. So a change in the barrier for electrons between insulators was no better than predicting none.", "caveats": ["By our own rule, a cell is partly crystallised if its cations' strongest Bragg peak is over half a perfect crystal's. Glassy ones have 0.15 to 0.4 of it, and some lie between.", "The hybrid's gaps of these glasses can miss those of real films by about 2 eV either way. Silica's is 9.9 eV against a measured 8.9 (Afanas'ev and Stesmans, 2000), and MgO's barriers on GaN are 2.3 eV for holes and 0.1 for electrons, against a measured 1.2 and 2.8 (Supardan and colleagues, 2019)."], "quench_ps": 13.8, "partly_crystallised": false, "density_g_cm3": 3.911, "optical_permittivity_zz": 2.59, "gap_ev": {"r2scan": 4.538, "hse06": 5.585, "dielectric_dependent_pbe0": 7.625, "dielectric_dependent_pbe0_with_vibrations": 7.282}, "cations": {"Hf": {"anions_around": 6.0, "median_bond_angstrom": 2.085}, "P": {"anions_around": 3.952, "median_bond_angstrom": 1.535}}, "largest_force_left_ev_angstrom": 0.025, "structure_from_learned_potential": {"lattice_angstrom": [[12.184, 0.0, 0.0], [0.0, 12.184, 0.0], [0.0, 0.0, 12.184]], "sites_fractional": [["N", 0.05, 0.0615, 0.6956], ["O", 0.6737, 0.6947, 0.486], ["O", 0.9633, 0.1595, 0.1304], ["P", 0.8092, 0.485, 0.1771], ["Hf", 0.0986, 0.1148, 0.0529], ["O", 0.4865, 0.856, 0.9875], ["O", 0.5825, 0.6329, 0.2917], ["P", 0.1342, 0.2412, 0.2847], ["P", 0.5697, 0.7556, 0.2998], ["O", 0.4972, 0.4495, 0.087], ["Hf", 0.9506, 0.0109, 0.8303], ["O", 0.6456, 0.2496, 0.3843], ["O", 0.1668, 0.3508, 0.2353], ["Hf", 0.4794, 0.9434, 0.4764], ["P", 0.6435, 0.1856, 0.5022], ["Hf", 0.9128, 0.203, 0.4498], ["O", 0.8705, 0.8966, 0.739], ["O", 0.2372, 0.3472, 0.7735], ["P", 0.3737, 0.0535, 0.7173], ["O", 0.2708, 0.4741, 0.0959], ["O", 0.3664, 0.9583, 0.7974], ["O", 0.9208, 0.7063, 0.6732], ["P", 0.5373, 0.1293, 0.8634], ["P", 0.2228, 0.7754, 0.0315], ["O", 0.969, 0.0462, 0.494], ["O", 0.9675, 0.9039, 0.9611], ["O", 0.7833, 0.3025, 0.7517], ["Hf", 0.6119, 0.366, 0.729], ["O", 0.0729, 0.9513, 0.1298], ["O", 0.6279, 0.9802, 0.1461], ["O", 0.8039, 0.3559, 0.9596], ["O", 0.854, 0.1183, 0.8913], ["O", 0.4385, 0.1151, 0.9376], ["O", 0.5315, 0.3427, 0.2555], ["O", 0.4941, 0.6596, 0.0338], ["P", 0.8549, 0.1232, 0.1852], ["P", 0.6874, 0.7786, 0.5762], ["O", 0.877, 0.3673, 0.4514], ["O", 0.2671, 0.8331, 0.1345], ["O", 0.1569, 0.2522, 0.9724], ["O", 0.6367, 0.4507, 0.8884], ["Hf", 0.7347, 0.2056, 0.9572], ["O", 0.088, 0.0793, 0.8936], ["O", 0.6356, 0.0638, 0.9007], ["N", 0.5094, 0.8111, 0.1894], ["O", 0.7585, 0.1436, 0.511], ["O", 0.2672, 0.6635, 0.0146], ["P", 0.3435, 0.3983, 0.8176], ["O", 0.4431, 0.3727, 0.7439], ["O", 0.7396, 0.5165, 0.0636], ["O", 0.1657, 0.9893, 0.5308], ["O", 0.4157, 0.9978, 0.1481], ["O", 0.5022, 0.793, 0.3966], ["O", 0.3086, 0.0282, 0.3737], ["O", 0.848, 0.9987, 0.1874], ["Hf", 0.366, 0.9622, 0.9649], ["Hf", 0.7189, 0.5697, 0.3793], ["N", 0.1875, 0.1537, 0.2021], ["Hf", 0.3812, 0.5389, 0.0011], ["O", 0.3875, 0.0176, 0.601], ["N", 0.6776, 0.7743, 0.047], ["P", 0.5513, 0.7684, 0.055], ["O", 0.7011, 0.7226, 0.686], ["O", 0.2426, 0.8491, 0.9328], ["O", 0.6684, 0.4997, 0.6687], ["O", 0.2819, 0.135, 0.7377], ["O", 0.9945, 0.295, 0.788], ["O", 0.8078, 0.8359, 0.554], ["O", 0.0932, 0.7624, 0.047], ["O", 0.1639, 0.9011, 0.3394], ["P", 0.0449, 0.0041, 0.5819], ["P", 0.7479, 0.4673, 0.943], ["P", 0.9002, 0.318, 0.7034], ["P", 0.5126, 0.3323, 0.1243], ["O", 0.9125, 0.4306, 0.1515], ["O", 0.3605, 0.3576, 0.9376], ["Hf", 0.7594, 0.8583, 0.1583], ["P", 0.9274, 0.4642, 0.5181], ["O", 0.9254, 0.2354, 0.6139], ["Hf", 0.2577, 0.3197, 0.0891], ["O", 0.3403, 0.5238, 0.8367], ["Hf", 0.8036, 0.5773, 0.7012], ["O", 0.6031, 0.871, 0.5712], ["O", 0.8466, 0.1705, 0.2993], ["O", 0.2468, 0.0385, 0.0465], ["Hf", 0.2477, 0.9867, 0.211], ["O", 0.5209, 0.9858, 0.3196], ["O", 0.0384, 0.4976, 0.4886], ["P", 0.902, 0.8239, 0.6428], ["O", 0.5595, 0.095, 0.4943], ["N", 0.9065, 0.4422, 0.6537], ["O", 0.6029, 0.2732, 0.0679], ["O", 0.4057, 0.2653, 0.1304], ["O", 0.689, 0.8062, 0.298], ["O", 0.609, 0.4469, 0.4227], ["O", 0.5884, 0.2452, 0.8555], ["P", 0.0092, 0.8587, 0.0703], ["O", 0.8114, 0.5967, 0.2409], ["O", 0.3199, 0.861, 0.4815], ["O", 0.0095, 0.8733, 0.5908], ["P", 0.6323, 0.3654, 0.3301], ["P", 0.5211, 0.9507, 0.2005], ["Hf", 0.1379, 0.2103, 0.7994], ["O", 0.8148, 0.5442, 0.8665], ["O", 0.6116, 0.2695, 0.5902], ["O", 0.7648, 0.1661, 0.1109], ["O", 0.8352, 0.5587, 0.5058], ["O", 0.4927, 0.1086, 0.7429], ["N", 0.0689, 0.2201, 0.3865], ["N", 0.7276, 0.4224, 0.2654], ["O", 0.9182, 0.8046, 0.1338], ["P", 0.237, 0.9397, 0.4337]]}, "structure_after_r2scan": {"lattice_angstrom": [[12.285, 0.177, 0.432], [0.177, 12.484, -0.25], [0.432, -0.25, 12.113]], "sites_fractional": [["N", 0.0234, 0.0362, 0.6754], ["O", 0.6879, 0.7075, 0.4827], ["O", 0.9633, 0.152, 0.1128], ["P", 0.8046, 0.472, 0.1745], ["Hf", 0.1037, 0.1144, 0.0324], ["O", 0.4949, 0.8469, 0.9824], ["O", 0.5921, 0.643, 0.2896], ["P", 0.1321, 0.2369, 0.2809], ["P", 0.5812, 0.764, 0.2943], ["O", 0.4963, 0.4474, 0.1149], ["Hf", 0.9584, 0.0169, 0.8253], ["O", 0.6531, 0.2523, 0.3911], ["O", 0.1544, 0.3486, 0.2401], ["Hf", 0.4911, 0.9505, 0.4851], ["P", 0.652, 0.1849, 0.5035], ["Hf", 0.9233, 0.1928, 0.4495], ["O", 0.8888, 0.8779, 0.7652], ["O", 0.2457, 0.3777, 0.7912], ["P", 0.3727, 0.0732, 0.7232], ["O", 0.2756, 0.4793, 0.1126], ["O", 0.3574, 0.978, 0.7965], ["O", 0.9012, 0.6965, 0.6675], ["P", 0.5347, 0.131, 0.8712], ["P", 0.2398, 0.7723, 0.0151], ["O", 0.9693, 0.0276, 0.4701], ["O", 0.0182, 0.9495, 0.9708], ["O", 0.7875, 0.3033, 0.7435], ["Hf", 0.6181, 0.3569, 0.7377], ["O", 0.0765, 0.9458, 0.1569], ["O", 0.6201, 0.9821, 0.1453], ["O", 0.7855, 0.3465, 0.9541], ["O", 0.8459, 0.1159, 0.8896], ["O", 0.4364, 0.1099, 0.9488], ["O", 0.5264, 0.3356, 0.277], ["O", 0.5035, 0.6583, 0.0428], ["P", 0.8566, 0.1263, 0.1798], ["P", 0.6768, 0.7769, 0.5892], ["O", 0.8731, 0.3522, 0.4498], ["O", 0.2836, 0.8423, 0.1078], ["O", 0.1608, 0.2626, 0.977], ["O", 0.6225, 0.4497, 0.9025], ["Hf", 0.7254, 0.1994, 0.9686], ["O", 0.0828, 0.115, 0.8689], ["O", 0.6329, 0.0645, 0.8996], ["N", 0.5127, 0.8149, 0.1911], ["O", 0.7672, 0.1472, 0.5131], ["O", 0.2729, 0.6577, 0.0206], ["P", 0.3577, 0.4074, 0.8303], ["O", 0.45, 0.3667, 0.748], ["O", 0.7347, 0.5097, 0.0687], ["O", 0.1506, 0.9482, 0.519], ["O", 0.4097, 0.9943, 0.1451], ["O", 0.5229, 0.8057, 0.4007], ["O", 0.2639, 0.0428, 0.3647], ["O", 0.8399, 0.0063, 0.172], ["Hf", 0.3726, 0.9511, 0.9601], ["Hf", 0.7106, 0.5677, 0.3813], ["N", 0.1822, 0.1544, 0.1858], ["Hf", 0.3947, 0.5388, 0.0211], ["O", 0.3902, 0.0402, 0.6029], ["N", 0.6825, 0.774, 0.0374], ["P", 0.5565, 0.7672, 0.0528], ["O", 0.6783, 0.7069, 0.688], ["O", 0.2743, 0.825, 0.9082], ["O", 0.6626, 0.489, 0.6786], ["O", 0.2836, 0.1599, 0.7474], ["O", 0.995, 0.3156, 0.7838], ["O", 0.7864, 0.846, 0.5929], ["O", 0.1089, 0.7779, 0.0314], ["O", 0.2004, 0.8695, 0.3225], ["P", 0.0272, 0.9781, 0.562], ["P", 0.7353, 0.4595, 0.9459], ["P", 0.9057, 0.3231, 0.6971], ["P", 0.5041, 0.3317, 0.1471], ["O", 0.9037, 0.4113, 0.1362], ["O", 0.3678, 0.3617, 0.9474], ["Hf", 0.7581, 0.8679, 0.1389], ["P", 0.9171, 0.4543, 0.5064], ["O", 0.9447, 0.237, 0.61], ["Hf", 0.2557, 0.3303, 0.0957], ["O", 0.3692, 0.5281, 0.8551], ["Hf", 0.791, 0.5701, 0.7015], ["O", 0.5873, 0.8647, 0.5907], ["O", 0.862, 0.1662, 0.2981], ["O", 0.2383, 0.0233, 0.0284], ["Hf", 0.2364, 0.9865, 0.2032], ["O", 0.4973, 0.9911, 0.3214], ["O", 0.022, 0.492, 0.4626], ["P", 0.8916, 0.8154, 0.655], ["O", 0.5786, 0.0908, 0.489], ["N", 0.9037, 0.4416, 0.6451], ["O", 0.5898, 0.2652, 0.0815], ["O", 0.3938, 0.277, 0.1533], ["O", 0.698, 0.8119, 0.2808], ["O", 0.6022, 0.4492, 0.433], ["O", 0.5849, 0.2435, 0.8673], ["P", 0.0269, 0.8745, 0.0687], ["O", 0.8136, 0.5797, 0.2434], ["O", 0.3384, 0.89, 0.4702], ["O", 0.9849, 0.854, 0.5722], ["P", 0.6292, 0.3636, 0.3404], ["P", 0.5113, 0.9523, 0.2012], ["Hf", 0.1439, 0.2516, 0.8117], ["O", 0.8018, 0.53, 0.8646], ["O", 0.6094, 0.2629, 0.5972], ["O", 0.7651, 0.1814, 0.1232], ["O", 0.8179, 0.5422, 0.5041], ["O", 0.492, 0.1166, 0.7505], ["N", 0.0804, 0.2142, 0.3929], ["N", 0.7193, 0.4174, 0.2655], ["O", 0.9216, 0.8206, 0.0989], ["P", 0.2394, 0.9359, 0.4197]]}, "run_times": ["r²SCAN and HSE06 on the channel's crystal in our DFT code (8 atoms): 8 s on 16 vCPUs (Intel Xeon).", "melt, quench and vibrations of the glass with PET-MAD, 6 runs (112 atoms): 1,265 to 1,587 s each on 4 vCPUs (AMD EPYC, Intel Xeon).", "r²SCAN relaxation of the glass in our DFT code, 5 runs (112 atoms): 428 to 1,208 s each on 16 vCPUs (Intel Xeon).", "levels of the glass in our DFT code, once with HSE06 and twice with dielectric-dependent PBE0, 5 runs (112 atoms): 635 to 1,369 s each on 16 vCPUs (Intel Xeon).", "r²SCAN relaxation of the glass in our DFT code, with no result: 1,023 s on 16 vCPUs (Intel Xeon).", "melt and quench of the insulator on the channel with PET-MAD, 10 runs (275 atoms): 867 to 1,496 s each on 16 vCPUs (AMD EPYC, Intel Xeon).", "r²SCAN relaxation of the stack in our DFT code, 10 runs (371 atoms): 258 to 709 s each on 16 vCPUs (Intel Xeon)."]}